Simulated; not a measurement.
{"formula": "Zn2SnO4", "space_group": "P4_122", "property": "a dopant's or impurity's charge states, levels and formation energy", "of": {"defect": "Cr on Zn's site", "site": ["Zn", "4a", 0, 0.225, 0]}, "series": ["Guests on Zn's site in Zn2SnO4 (P4_122)", "Cr on Zn's site in different crystals"], "results": {"r²SCAN": {"method": {"name": "r²SCAN supercell at one k-point, searched from several starting structures in PBEsol, corrected for its size, and set against HSE06's band edges", "program": "VASP 6.6.1 for the supercells and the alignment of the band edges, and our DFT code for the host's permittivities, gap in HSE06 and competing phases, with our own scripts for the search, the relaxations and the size correction", "known_error": "As it's run here, against 45 measured levels of 3d metals on a site (19 in Si or Ge), this method was 0.21 eV off on average, or 17% of the gap (101% at worst), and mostly too high, where guessing mid-gap is 24% off. Any that it didn't find in the gap (8) count as at its edge. That missed our pass mark, since it often mistook the change from one guest to another. As it's run here, 30 levels of 3d metals were 0.19 eV from measured ones on average, or 22% of their mean depth, and mostly too high. Any that it didn't find in the gap (1) count as at its edge. The tests of the method as it's run here weren't blind: the calculation, and our rules for which values count, were refined after results on those cases had been seen, though nothing was fitted to them. With earlier builds and no larger supercell, a blind test passed our mark on 28 levels of Ti to Cu, nearly all in tetrahedral semiconductors, whose depths were 0.18 eV from measured ones on average (21% of the mean depth), though both in gaps of over 3.5 eV were 0.8 eV too high. Formation energies were checked only for 8 interstitial 3d metals in Si, and were 0.43 eV (16%) from measured ones on average, and mostly too low.", "formation_energies": "They are VASP's, and aren't shifted to our DFT code's, since no repeat in that code gave one. Only one of the host's elements is set by our DFT code's formation energy of the host. VASP's PAW files here are lighter, and on 247 binary compounds such files' formation energies differed from our DFT code's by 2% on average, but by up to 0.6 eV an ion in oxides."}, "values": {"stable_charges": null, "transition_levels": null, "formation_energy_with_fermi_level_at_valence_band_top_eV": null, "formation_energy_with_fermi_level_in_mid_gap_eV": null}}, "HSE06": {"method": {"name": "HSE06 supercell at one k-point, with the atoms relaxed from where r²SCAN left them after a search in PBEsol, and also from where the other hybrid did, and corrected for its size", "program": "Our DFT code, after the semilocal runs in VASP 6.6.1, with our own scripts for the search, the relaxations and the size correction", "known_error": "As it's run here, against 45 measured levels of 3d metals on a site (19 in Si or Ge), this method was 0.18 eV off on average, or 16% of the gap (101% at worst), where guessing mid-gap is 24% off. Any that it didn't find in the gap (7) count as at its edge. That missed our pass mark, since it often mistook the change from one guest to another. As it's run here, 30 levels of 3d metals were 0.18 eV from measured ones on average, or 21% of their mean depth. Any that it didn't find in the gap (5) count as at its edge. The tests of the method as it's run here weren't blind: the calculation, and our rules for which values count, were refined after results on those cases had been seen, though nothing was fitted to them."}, "values": {"stable_charges": null, "transition_levels": null}}, "DD-RSH-CAM": {"method": {"name": "DD-RSH-CAM supercell at one k-point, with the atoms relaxed from where r²SCAN left them after a search in PBEsol, and corrected for its size", "program": "Our DFT code, after the semilocal runs in VASP 6.6.1, with our own scripts for the search, the relaxations and the size correction", "known_error": "As it's run here, against 42 measured levels of 3d metals on a site (19 in Si or Ge), this method was 0.23 eV off on average, or 19% of the gap (89% at worst), where guessing mid-gap is 24% off. Any that it didn't find in the gap (7) count as at its edge. That missed our pass mark, since it often mistook the change from one guest to another. It gave no value for 3 more. As it's run here, 27 levels of 3d metals were 0.44 eV from measured ones on average, or 51% of their mean depth. We count that as a miss. Any that it didn't find in the gap (7) count as at its edge. It gave no value for 3 more, which may be the harder ones. The tests of the method as it's run here weren't blind: the calculation, and our rules for which values count, were refined after results on those cases had been seen, though nothing was fitted to them."}, "values": {"stable_charges": null, "transition_levels": null}}}, "agreement": "No functional gave this defect settled charges or levels, so there are none to compare. At a charge of +4 their spins differ, with a net moment of 0 μB in r²SCAN, 0 μB in HSE06 and 4 μB in DD-RSH-CAM.", "explaining_quantities": {"about": "These are for the first supercell, and the charges that came out stable, except those whose energy is only an estimate. Each functional relaxes from the last one's structure, and stops once it's predicted to gain under 8 meV more (16 in r²SCAN, after its first step), so distances may be a few hundredths of an Å off its own minimum, or still the last one's. One k-point can split bonds that should be equal, by as much as 6% for a soft centre in a narrow gap, and so a splitting of that size doesn't show a real distortion. A guest's move off its site may be false too. Orbitals are Kohn–Sham ones at the supercell's one k-point, which misses the band edges, and count from that functional's own valence-band top with no correction for the cell's charge, so they aren't transition levels. The nearest atoms needn't all be bonded.", "host_band_edges_on_r²SCAN's_structure_with_the_mean_potentials_aligned": {"r²SCAN": {"valence_band_top_eV": 0.0, "conduction_band_bottom_eV": 2.01}, "HSE06": {"valence_band_top_eV": -0.96, "conduction_band_bottom_eV": 2.31}}, "r²SCAN": {"moments_and_shares": "within VASP's atomic spheres", "nearest_atoms_of_the_replaced_atom_Å": {"O": [2.05, 2.05, 2.11, 2.11, 2.22, 2.22]}, "by_charge": {"+2": {"is_settled": false, "nearest_atoms_Å": {"O": [1.89, 1.91, 1.92, 1.92, 2.04, 2.05]}, "guest_off_its_site_Å": 0.05, "largest_move_of_a_host_atom_Å": 0.21, "the_cell's_moment_μB": 2, "moment_on_the_guest_μB": 1.99, "highest_filled_orbital": {"eV": -0.06, "percent_on_the_guest": 0}, "lowest_empty_orbital": {"eV": 0.34, "percent_on_the_guest": 66}}, "+1": {"is_settled": false, "nearest_atoms_Å": {"O": [1.99, 1.99, 2.01, 2.01, 2.05, 2.04]}, "guest_off_its_site_Å": 0.1, "largest_move_of_a_host_atom_Å": 0.13, "the_cell's_moment_μB": 3, "moment_on_the_guest_μB": 2.65, "highest_filled_orbital": {"eV": 0.39, "percent_on_the_guest": 70}, "lowest_empty_orbital": {"eV": 2.68, "percent_on_the_guest": 0}}}}, "HSE06": {"moments_and_shares": "Hirshfeld's and Voronoi's, in our DFT code", "nearest_atoms_of_the_replaced_atom_Å": {"O": [2.05, 2.05, 2.11, 2.11, 2.22, 2.22]}, "by_charge": {"+3": {"is_settled": false, "nearest_atoms_Å": {"O": [1.85, 1.88, 1.91, 1.91, 2.03, 2.05]}, "guest_off_its_site_Å": 0.05, "largest_move_of_a_host_atom_Å": 0.24, "the_cell's_moment_μB": 1, "moment_on_the_guest_μB": 1.94, "highest_filled_orbital": {"eV": 0.06, "percent_on_the_guest": 0}, "lowest_empty_orbital": {"eV": 1.12, "percent_on_the_guest": 0}}, "+2": {"is_settled": false, "nearest_atoms_Å": {"O": [1.86, 1.89, 1.91, 1.91, 2.04, 2.05]}, "guest_off_its_site_Å": 0.04, "largest_move_of_a_host_atom_Å": 0.23, "the_cell's_moment_μB": 2, "moment_on_the_guest_μB": 1.95, "highest_filled_orbital": {"eV": -0.04, "percent_on_the_guest": 0}, "lowest_empty_orbital": {"eV": 1.97, "percent_on_the_guest": 70}}, "+1": {"is_settled": false, "nearest_atoms_Å": {"O": [1.98, 1.98, 2.01, 2.01, 2.04, 2.04]}, "guest_off_its_site_Å": 0.09, "largest_move_of_a_host_atom_Å": 0.13, "the_cell's_moment_μB": 3, "moment_on_the_guest_μB": 2.78, "highest_filled_orbital": {"eV": 0.08, "percent_on_the_guest": 40}, "lowest_empty_orbital": {"eV": 3.99, "percent_on_the_guest": 0}}}}, "DD-RSH-CAM": {"moments_and_shares": "Hirshfeld's and Voronoi's, in our DFT code", "nearest_atoms_of_the_replaced_atom_Å": {"O": [2.05, 2.05, 2.12, 2.12, 2.22, 2.22]}, "by_charge": {"+4": {"is_settled": false, "nearest_atoms_Å": {"O": [1.86, 1.88, 1.89, 1.9, 2.02, 2.03]}, "guest_off_its_site_Å": 0.04, "largest_move_of_a_host_atom_Å": 0.27, "the_cell's_moment_μB": 4, "moment_on_the_guest_μB": 1.98, "highest_filled_orbital": {"eV": 0.1, "percent_on_the_guest": 0}, "lowest_empty_orbital": {"eV": 3.72, "percent_on_the_guest": 0}}, "+3": {"is_settled": false, "nearest_atoms_Å": {"O": [1.86, 1.88, 1.88, 1.89, 2.02, 2.03]}, "guest_off_its_site_Å": 0.05, "largest_move_of_a_host_atom_Å": 0.24, "the_cell's_moment_μB": 1, "moment_on_the_guest_μB": 1.97, "highest_filled_orbital": {"eV": 0.06, "percent_on_the_guest": 0}, "lowest_empty_orbital": {"eV": 3.76, "percent_on_the_guest": 0}}, "+1": {"is_settled": false, "nearest_atoms_Å": {"O": [1.98, 1.98, 2.01, 2.01, 2.04, 2.04]}, "guest_off_its_site_Å": 0.09, "largest_move_of_a_host_atom_Å": 0.13, "the_cell's_moment_μB": 3, "moment_on_the_guest_μB": 2.82, "highest_filled_orbital": {"eV": -0.04, "percent_on_the_guest": 0}, "lowest_empty_orbital": {"eV": 5.47, "percent_on_the_guest": 0}}}}}, "structure": {"host": {"relaxed_in": "r²SCAN", "relaxed_by": "our DFT code", "cell": {"a": 6.133, "c": 8.615}, "sites": [["Zn", "4a", 0, 0.225, 0], ["Zn", "4c", 0.2538, 0.2538, 0.375], ["Sn", "4b", 0.5, 0.2339, 0], ["O", "8d", 0.0103, 0.2554, 0.7561], ["O", "8d", 0.2574, 0.4776, 0.9901]], "starting_structure": "a calculated one from the Alexandria database"}, "defect_in_r²SCAN": {"supercell_vectors_Å": [[6.133, 6.133, -8.615], [6.133, -6.133, -8.615], [-6.133, 6.133, -8.615]], "the_16_nearest_atoms_from_the_guest_by_charge_Å": {"+2, not settled": [["O", 1.4, -1.27, 0.02], ["O", -0.01, 0.17, -1.9], ["O", -1.43, -1.27, 0.01], ["O", -0.03, 0.17, 1.92], ["O", 1.47, 1.42, -0.06], ["O", -1.48, 1.42, 0.07], ["Zn", 1.42, -1.43, -2.2], ["Zn", -1.44, -1.43, 2.2], ["Sn", 3.07, 0.02, 0.01], ["Sn", 1.44, 1.67, -2.15], ["Sn", -3.09, 0.01, -0.01], ["Sn", -1.47, 1.67, 2.16], ["O", 2.86, 0.11, -2.05], ["O", -2.89, 0.13, 2.06], ["Zn", -1.55, -3.01, -1.1], ["Zn", 1.52, -3.02, 1.12]], "+1, not settled": [["O", -1.47, -1.34, 0.02], ["O", 1.47, -1.34, -0.02], ["O", 0.04, 0.09, -2.01], ["O", -0.04, 0.09, 2.01], ["O", 1.49, 1.4, -0.08], ["O", -1.49, 1.4, 0.08], ["Zn", -1.39, -1.49, 2.17], ["Zn", 1.39, -1.48, -2.17], ["Sn", -1.44, 1.6, 2.18], ["Sn", 1.44, 1.6, -2.18], ["Sn", -3.07, -0.04, -0.01], ["Sn", 3.07, -0.05, 0.0], ["O", -2.91, 0.09, 2.06], ["O", 2.91, 0.09, -2.06], ["Zn", 1.55, -3.04, 1.08], ["Zn", -1.55, -3.04, -1.08]]}}}, "notes": {"on all the methods": ["Charges from +4 to 0 were calculated, in a supercell of 112 atoms whose images lie 12.2 Å apart. There, at one mean-value k-point, away from Γ, VASP relaxed 75 defect structures with PBEsol, and then, with r²SCAN, the best at each charge that the defect held. A relaxation stops, often at its first step in the second functional, once it is predicted to gain under 4 meV more in the first or 8 meV in the second (16 after its first step), and that gain is counted. One that runs out of steps may have up to 50 meV left. The size correction (after Kumagai and Oba) uses a static permittivity of 10.9. Each of two sites of Zn had its own search through the charges. The numbers here are for the site Zn1, on which the defect costs least in PBEsol at a charge of +4.", "The levels on the other site are only for information, and are from r²SCAN's energies, counted from HSE06's valence-band top. On Zn2 it costs 1.41 eV more in mid-gap, and has (+4/+3) at 0.33 eV; (+3/+2) at 0.58 eV; (+2/+1) at 2.15 eV; (+1/0) at 3.15 eV.", "Only the nearest neighbours are listed, so longer bonds may be left out.", "An element's sites are numbered in the order in which the structure lists them.", "Every value leaves out spin–orbit coupling, which in r²SCAN hardly changes the host's gap.", "The host was relaxed with its symmetry kept. On a coarser k-mesh that both codes took, VASP's gap with the supercell's PAW files differs from our DFT code's in HSE06 by −0.052 eV (−1.6%), and in DD-RSH-CAM by −0.070 eV (−1.5%). The conduction-band bottom is set by our DFT code's gap, so depths below it from VASP's cells would change by as much against VASP's own.", "DD-RSH-CAM's share of exact exchange comes from the electronic permittivity in r²SCAN, and wasn't made self-consistent. Fitted to the screening in the random-phase approximation on r²SCAN's bands, its inverse range is 1.46 Å⁻¹.", "The search can miss a lower structure. In the quickest 59 settled defects of a random sample, twelve further random starting structures at each charge that they held lowered the least energy at some Fermi level by over 0.1 eV in 8, in r²SCAN's first supercell, and by up to 1.3 eV (26% of that gap). This record's search had no such random structures.", "To scale any error here, 0.1 eV is 3.1% of this crystal's gap in HSE06. The tests and other runs of ours that the methods' notes cite mostly used earlier builds of the programs."], "on r²SCAN": ["The band edges are HSE06's, by our DFT code, 3.3 eV apart, with the top placed by VASP. Aligned by the mean electrostatic potential, HSE06's valence-band top lies 0.96 eV below r²SCAN's, and its conduction-band bottom 0.30 eV above r²SCAN's, whose gap is 2.01 eV with the supercell's settings. Unless it is said below, a deep level stays put while those edges move, so its depth changes by that edge's shift.", "The defect's levels aren't settled, since at a charge of 0 a run didn't finish or didn't settle.", "The study goes on without counting those runs of the defect, so none of the numbers below is settled. That leaves no calculated state at a charge of 0, though one there may be stable. It may lie far lower, so any formation energy below may be far too high, and any charge beyond those that were calculated is a guess. As the Fermi level rises through the gap, the defect's charge goes from +2 to +1, then 0. (+2/+1) lies 0.84 eV above the valence-band top and 2.43 eV below the conduction-band bottom. (+1/0) isn't settled: at a charge of 0, a state that holds its electron may be missing. It isn't known whether the defect can turn negative.", "At a charge of +2, with two unpaired electrons and 89% of the atoms' spin on one Cr, it has 6 O at 1.89 to 2.05 Å, where Zn had 6 O at 2.05 to 2.21 Å. At a charge of +1, with three unpaired electrons and 97% of the atoms' spin on one Cr, it has 6 O at 1.99 to 2.05 Å, where Zn had 6 O at 2.05 to 2.21 Å.", "Formation energy, not settled: −1.12 eV with the Fermi level in mid-gap (−3.60 eV at the valence-band top and 0.49 eV or less at the conduction-band bottom), under the conditions of growth that favour the defect most, with chemical potentials, counted from the elements at 0 K, of −2.17 eV for Cr and −0.48 eV for Zn, in equilibrium with elemental Sn, solid ZnO from the Materials Project, solid SnO₂ from the Materials Project and solid ZnCr₂O₄ from the Materials Project. Where the energy is below zero, the defect would form until it had moved the Fermi level. These energies put the crystal 7 meV per atom above its competing phases of other formulas, which is within the functional's error, so it is taken as level with them, which narrows the chemical potentials' range or fixes them.", "At a charge of +2 the defect can capture an electron from the conduction-band bottom, which frees 2.43 eV. Its luminescence isn't settled, since its levels aren't, so these numbers are only for information. The atoms then move, by 1.5 amu^½ Å in mass-weighted distance, and give 0.79 eV to phonons, so the emission peaks at 1.64 eV. Of that relaxation, 0.28 eV is the correction for the cell's size, mostly for the ions' polarisation beyond it. The motion and its forces are only those within the cell. By the forces that set off that motion, the phonons' mean energy is 69 meV, and so the Huang–Rhys factor is 11. That makes the band 0.55 eV wide at half its height in the cold, and 0.59 eV at 300 K. The two states' parabolas cross 0.85 eV up, which is the classical barrier to capture without light. Any error in HSE06's gap passes into these energies.", "At a charge of +2 and 0 at least one starting structure didn't settle, or moved atoms too far out for this cell, and is left out. Where Cr has a partly filled d or f shell, its levels are less sure, since r²SCAN misplaces such a shell. At a charge of +4 a state with four unpaired electrons lay lowest in PBEsol, but had some of its charge in a band. So the one that was kept, with no unpaired electrons, may be an excited state, and that charge more stable than it seems. At a charge of +3 a state with three unpaired electrons lay lowest in PBEsol, but had some of its charge in a band. So the one that was kept, with one unpaired electron, may be an excited state, and that charge more stable than it seems.", "The chemical potentials rest on energies at 0 K in r²SCAN, by our DFT code, of the elements, the host and any competing phases, each relaxed within its symmetry and searched for lower magnetic states in small cells. Those phases were picked from lists of known and predicted crystals by earlier calculations and learned potentials' estimates, so one may have been missed. Unmeasured cells that seem to be only the host with a little of the guest weren't counted."], "on HSE06": ["The defect's levels aren't settled, since at a charge of 0 a run didn't finish or didn't settle. The study goes on without counting those runs of the defect, so none of the numbers below is settled. That leaves no calculated state at a charge of 0, though one there may be stable. It may lie far lower, so any formation energy below may be far too high, and any charge beyond those that were calculated is a guess.", "Our DFT code then relaxed the perfect cell and eight of the defect's structures in HSE06, on the same lattice. The perfect cell's atoms moved by up to 0.02 Å, which gained 0.13 eV, and the defect's structures were given the same moves beforehand. The valence-band top and the gap of 3.31 eV are HSE06's by our DFT code for the crystal's own cell, whose atoms were relaxed likewise, but on a k-mesh and with its symmetry kept. That widened the gap by 0.04 eV.", "At each structure's end our DFT code searched for a lower electronic state, with the net spin free. The atoms were held in that search, so it can miss a state that is lower only once they have moved. For the states that count it found none more than 0.03 eV lower.", "At a charge of +4 the defect was also relaxed from the structure and spin that it has in DD-RSH-CAM, which gave no clearly lower state that it holds tightly. At a charge of +3 the defect was also relaxed from the structure and spin that it has in DD-RSH-CAM, which gave the state that counts, whose gain on relaxing is from there.", "As the Fermi level rises through the gap, the defect's charge goes from +3 to +2, then +1, then 0. (+3/+2) lies 0.08 eV above the valence-band top and 3.23 eV below the conduction-band bottom. (+2/+1) lies 0.41 eV above the valence-band top and 2.90 eV below the conduction-band bottom. (+1/0) isn't settled: at a charge of 0, a state that holds its electron may be missing. It isn't known whether the defect can turn negative.", "Counting from the valence-band top, the study from r²SCAN's energies, in HSE06's gap of 3.27 eV on r²SCAN's structure, has (+2/+1) at 0.84 eV; (+1/0) not settled.", "At a charge of +3, with one unpaired electron and 63% of the atoms' spin on one Cr, it has 6 O at 1.85 to 2.05 Å, where Zn had 6 O at 2.05 to 2.21 Å. At a charge of +2, with two unpaired electrons and 93% of the atoms' spin on one Cr, it has 6 O at 1.86 to 2.05 Å, where Zn had 6 O at 2.05 to 2.21 Å. At a charge of +1, with three unpaired electrons and 93% of the atoms' spin on one Cr, it has 6 O at 1.98 to 2.04 Å, where Zn had 6 O at 2.05 to 2.21 Å.", "The defect's own relaxation in HSE06 gained 0.42 eV at +4, 0.07 eV at +3, 0.05 eV at +2 and 0.02 eV at +1.", "At a charge of +2 the defect can capture an electron from the conduction-band bottom, which frees 2.90 eV. Its luminescence isn't settled, since its levels aren't, so these numbers are only for information. The atoms then move, by 1.6 amu^½ Å in mass-weighted distance, and give 1.00 eV to phonons, so the emission peaks at 1.90 eV. Of that relaxation, 0.29 eV is the correction for the cell's size, mostly for the ions' polarisation beyond it. The motion and its forces are only those within the cell. By the forces that set off that motion, the phonons' mean energy is 72 meV, and so the Huang–Rhys factor is 14. That makes the band 0.63 eV wide at half its height in the cold, and 0.67 eV at 300 K. The two states' parabolas cross 0.91 eV up, which is the classical barrier to capture without light. Any error in HSE06's gap passes into these energies.", "At a charge of +2 and 0 at least one starting structure didn't settle, or moved atoms too far out for this cell, and is left out. Where Cr has a partly filled d or f shell, its levels are less sure, since its starting structures and spins come from semilocal functionals, and a hybrid too can misplace such a shell. That near the valence-band top, and at so high a charge, (+3/+2) may not lie in the gap at all, given the error of the correction for the cell's size.", "These further numbers aren't settled. Another state at a charge of +3 isn't counted, since a carrier has a wide orbital, which in so small a cell gains too much by exchange with itself. States at a charge of +4 and +3 aren't counted, since a carrier is held only weakly or loosely, and a distortion that wasn't calculated might trap it. If they are counted, then by HSE06's own states, at +4, +3, +2 and +1, (+3/+2) lies 0.11 eV above the valence-band top, the uncounted state at a charge of +4 misses being stable by 0.30 eV and the uncounted state at a charge of +3 misses being stable by 0.00 eV. The energy of so spread a hole depends on the cell. At its one k-point, the perfect crystal's highest filled level lies 0.04 eV below the valence-band top, and the hole gains up to 0.10 eV by exchange with itself."], "on DD-RSH-CAM": ["The defect's levels aren't settled, since at a charge of 0 a run didn't finish or didn't settle. The study goes on without counting those runs of the defect, so none of the numbers below is settled. That leaves no calculated state at a charge of 0, though one there may be stable. It may lie far lower, so any formation energy below may be far too high, and any charge beyond those that were calculated is a guess.", "Our DFT code then relaxed the perfect cell and six of the defect's structures in DD-RSH-CAM, on the same lattice. The perfect cell's atoms moved by up to 0.04 Å, which gained 0.55 eV, and the defect's structures were given the same moves beforehand. The valence-band top and the gap of 4.78 eV are DD-RSH-CAM's by our DFT code for the crystal's own cell, whose atoms were relaxed likewise, but on a k-mesh and with its symmetry kept. That widened the gap by 0.08 eV. DD-RSH-CAM's share of exact exchange falls from 100% at short range to 24% at long range, which is the inverse of the crystal's electronic permittivity, and is half way between at 0.3 Å.", "At each structure's end our DFT code searched for a lower electronic state, with the net spin free. The atoms were held in that search, so it can miss a state that is lower only once they have moved. For the states that count it found none more than 0.03 eV lower.", "As the Fermi level rises through the gap, the defect's charge goes from +4 to +3, then +1, then 0. (+4/+3) lies 0.83 eV above the valence-band top and 3.95 eV below the conduction-band bottom. (+3/+1) lies 0.99 eV above the valence-band top and 3.79 eV below the conduction-band bottom. It takes more than one electron at once (negative U), and there the charge +2 lies 0.27 eV higher. (+1/0) isn't settled: at a charge of 0, a state that holds its electron may be missing. It isn't known whether the defect can turn negative.", "Counting from the valence-band top, the study from r²SCAN's energies, in HSE06's gap of 3.3 eV, has (+2/+1) at 0.84 eV; (+1/0) not settled. That puts (+2/+1) 2.43 eV below HSE06's conduction-band bottom.", "At a charge of +4, with four unpaired electrons and 91% of the atoms' spin on one Cr and two O, it has 6 O at 1.86 to 2.03 Å, where Zn had 6 O at 2.05 to 2.21 Å. At a charge of +3, with one unpaired electron and 92% of the atoms' spin on one Cr and one O, it has 6 O at 1.86 to 2.03 Å, where Zn had 6 O at 2.05 to 2.21 Å. At a charge of +1, with three unpaired electrons and 94% of the atoms' spin on one Cr, it has 6 O at 1.98 to 2.04 Å, where Zn had 6 O at 2.05 to 2.21 Å.", "The defect's own relaxation in DD-RSH-CAM gained 1.64 eV at +4, 0.88 eV at +3, 0.09 eV at +2 and 0.03 eV at +1.", "At a charge of +3 the defect can capture an electron from the conduction-band bottom, which frees 3.52 eV. Its luminescence isn't settled, since its levels aren't, so these numbers are only for information. The atoms then move, by 3.4 amu^½ Å in mass-weighted distance, and give 0.55 eV to phonons, so the emission peaks at 2.97 eV. By the forces that set off that motion, the phonons' mean energy is 90 meV, and so the Huang–Rhys factor is 6.1. That makes the band 0.52 eV wide at half its height in the cold, and 0.54 eV at 300 K. The two states' parabolas cross 4.1 eV up, which is the classical barrier to capture without light. Any error in DD-RSH-CAM's gap passes into these energies. This capture is at the level (+3/+2), 1.26 eV above the valence-band top and 3.52 eV below the conduction-band bottom. That isn't among the levels above, since the state at a charge of +2 misses being stable by 0.27 eV where it comes nearest. In that state, with two unpaired electrons and 94% of the atoms' spin on one Cr, it has 6 O at 1.87 to 2.03 Å, where Zn had 6 O at 2.05 to 2.21 Å.", "At a charge of +2 and 0 at least one starting structure didn't settle, or moved atoms too far out for this cell, and is left out. Where Cr has a partly filled d or f shell, its levels are less sure, since its starting structures and spins come from semilocal functionals, and a hybrid too can misplace such a shell."]}, "run_times": ["HSE06 single point, with a search for lower states, in our DFT code (112 atoms): 18 s on one H100.", "HSE06 relaxation, with a search for lower states, in our DFT code (112 atoms): 21 s on one H200.", "HSE06 band edges of the host in our DFT code (28 atoms): 30 s on 16 vCPUs (AMD EPYC).", "HSE06 relaxation of the host's own cell in our DFT code (28 atoms): 87 s on 8 vCPUs (AMD EPYC).", "HSE06 band edges of the host in our DFT code (28 atoms): 61 s on 8 vCPUs (AMD EPYC).", "HSE06 relaxation, with a search for lower states, in our DFT code, 8 runs (112 atoms): 788 to 5,713 s each on 16 vCPUs (AMD EPYC, Intel Xeon).", "DD-RSH-CAM single point, with a search for lower states, in our DFT code, 2 runs (112 atoms): 419 to 5,681 s each on 16 vCPUs (AMD EPYC, Intel Xeon).", "DD-RSH-CAM relaxation, with a search for lower states, in our DFT code, 8 runs (112 atoms): 544 to 7,231 s each on 16 vCPUs (AMD EPYC, Intel Xeon).", "DD-RSH-CAM band edges of the host in our DFT code (28 atoms): 41 s on 16 vCPUs (AMD EPYC).", "DD-RSH-CAM relaxation of the host's own cell in our DFT code (28 atoms): 169 s on 8 vCPUs (Intel Xeon).", "DD-RSH-CAM band edges of the host in our DFT code (28 atoms): 123 s on 8 vCPUs (AMD EPYC).", "HSE06 single point, with a search for lower states, in our DFT code (112 atoms): 772 s on 16 vCPUs (Intel Xeon)."]}